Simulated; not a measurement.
{"formula": "FeSi2", "space_group": "Cmce", "property": "sound speeds, the Debye temperature, and rough estimates of the thermal conductivity", "method": {"name": "Christoffel's equation for sound, starting from the crystal as relaxed in r²SCAN", "program": "VASP 6.6.1", "run_in": "r²SCAN", "by_quantity": ["Debye temperature, longitudinal speed of sound, transverse speed of sound: r²SCAN, from the elastic constants"], "in_general": "The elastic constants, from strained cells in the ground state's own method, give the speeds and the Debye temperature. Cahill's model gives the conductivity of a glass, and Slack's formula a rough one for the crystal, with no scattering calculated and the anharmonicity guessed from Poisson's ratio. In our test on 51 measured crystals, with r²SCAN's elastic constants, Slack's was typically off by a factor of 2.6, either way. The ground state's own program gives the stresses. Our own scripts fit the elastic constants to them, and apply the published formulas."}, "values": {"longitudinal_sound_speed_of_a_polycrystal_in_km/s": 8.75, "shear_sound_speed_of_a_polycrystal_in_km/s": 5.4, "Debye_mean_of_the_sound_speeds_in_km/s": 5.95, "highest_sound_speed_in_any_direction_in_km/s": 9.13, "lowest_sound_speed_in_any_direction_in_km/s": 5.25, "acoustic_impedance_of_a_polycrystal_in_MRayl": 44.5, "Debye_temperature_from_the_elastic_constants_in_K": 770, "least_lattice_thermal_conductivity_at_300_K_by_Cahill's_model_in_W/(m_K)": 1.47, "lattice_thermal_conductivity_at_300_K_by_Slack's_formula_in_W/(m_K)": 32.6}, "structure": {"cell": {"a": 9.81, "b": 7.7, "c": 7.751}, "sites": [["Fe", "8d", 0.2169, 0, 0], ["Fe", "8f", 0, 0.1933, 0.1879], ["Si", "16g", 0.1267, 0.0443, 0.7271], ["Si", "16g", 0.1282, 0.2266, 0.4507]], "relaxed_in": "r²SCAN", "starting_structure": "a measured one from the Crystallography Open Database"}, "notes_on_the_results": {"notes": ["Sound, from the elastic constants by VASP's r²SCAN: in a polycrystal 8.75 km/s lengthwise and 5.40 in shear, from a bulk modulus of 192 GPa, a shear modulus of 148 GPa and a density of 5.08 g/cm³. Its acoustic impedance is 44.5 MRayl.", "The three waves' speeds in km/s are 8.50, 5.33 and 5.25 along a; 9.13, 5.50 and 5.33 along b; 8.82, 5.50 and 5.25 along c. Over all directions they range from 5.25 to 9.13.", "Debye temperature: 770 K, from a mean speed of 5.95 km/s, which is over the single crystal's directions and weights the slowest waves most.", "Cahill's model gives 1.47 W/(m K) at 300 K for the conductivity that its lattice would have as a glass, which is roughly the least that it could have.", "Slack's formula gives 33 W/(m K) at 300 K, for 24 atoms in the primitive cell and a Grüneisen parameter of 1.26, which is only guessed from Poisson's ratio, 0.19. No scattering of phonons was calculated."]}, "run_times": {"this_calculation": ["The learned potential PET-OMat, finite-difference Hessian to precondition DFT's relaxation, 6 runs (24 atoms): 13 to 18 s each on 4 vCPUs (AMD EPYC), summing to 89 s.", "VASP, r²SCAN relaxation in a fixed cell for the elastic constants, 6 runs (24 atoms, 192 k-points): from 20 min (3 steps) to 58 min (7 steps) on 32 vCPUs (AMD EPYC), summing to 3.6 h.", "Together these used 115 vCPU-hours."]}}